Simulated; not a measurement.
{"formula": "ThHTeI", "space_group": "R3m", "property": "lattice thermal conductivity", "of": {"temperature_K": 300}, "method": {"name": "the phonons' Boltzmann equation with three-phonon, four-phonon and isotope scattering, and wave-like tunnelling between branches, on forces from r²SCAN+rVV10", "program": "The DFT code, phono3py 4.13 and FourPhonon 1.3, with our own scripts for the force constants", "known_error": "In our test of r²SCAN+rVV10 near 300 K on 14 crystals of layers or chains, and none of molecules, it was typically a factor of 1.4 from the measured value, and mostly too high. None of those was a metal or a magnet, or held hydrogen."}, "notes": ["The crystal is taken as perfectly ordered, and any mixing of its elements on one kind of site, as in a solid solution, would usually lower the conductivity, and greatly if their masses differ widely.", "The conductivity is a mean over directions, for the perfect lattice as it is at 0 K, whether or not that survives to this temperature.", "The force constants were fitted to the forces in 150 randomly displaced supercells, with Born charges found by perturbation theory with r²SCAN.", "Across weak bonds the value is the least sure: in three layered crystals, other random supercells moved it by 11 to 24%, and the ratio of the best direction to the worst by up to 37%.", "The strongest bonds set the cubic forces' share, which says little of a loosely held atom.", "The carriers' medians are weighted by the heat that each mode carries, and that of the free path needn't be the product of the other two. These medians follow whichever modes still carry the heat, so more scattering can raise them.", "The carriers' speed along a direction is only its part that way, and the figures that name no direction are of the mean.", "Branches are counted from the lowest at each wavevector.", "The phonons' mesh has 3,969 wavevectors, and a listed mode's share of the heat is that of all its equivalent wavevectors together. The modes nearest Γ also stand for the longer waves that the mesh misses, so their shares, and those of the lowest frequencies, depend on the mesh.", "The grains' walls are taken to scatter every phonon. The values by axis within one grain include tunnelling.", "Hydrogen's zero-point motion is large, and its effect on the force constants is left out. In our test, r²SCAN gave LiH 1.5 times its measured conductivity, and NaH 3 times a pressed pellet's.", "Wavevectors q are in the reciprocal axes of the conventional cell.", "The vibrations are calculated without spin–orbit coupling, which can shift them with such heavy atoms.", "The remaining notes are on the crystal's structure and ground state.", "The gap in r²SCAN+rVV10 is typically 20 to 30% too narrow, by our tests.", "With spin–orbit coupling a gap in r²SCAN+rVV10 is usually too narrow, so it needn't be nearer the real one than the gap without."], "caution": "Some of these results are doubtful; see the notes after them.", "values": {"conductivity_W_per_m_K": 7.1, "conductivity_by_axis_W_per_m_K": {"a": 9.9, "b": 9.9, "c": 1.5}, "isotopically_pure_conductivity_W_per_m_K": 7.2, "conductivity_in_100_nm_grains_W_per_m_K": 3.9, "conductivity_by_axis_within_one_100_nm_grain_W_per_m_K": {"a": 5.6, "b": 5.6, "c": 0.64}, "frequency_below_which_heat_is_carried_in_100_nm_grains_cm-1": {"50%": 50, "90%": 94}, "percent_of_heat_by_the_lowest_three_branches_in_100_nm_grains": 86, "lattice_thermal_diffusivity_mm2_per_s": 6.1, "isochoric_heat_capacity_MJ_per_m3_K": 1.17, "heat_carriers": {"median_free_path_nm": 60, "median_speed_km_per_s": 2.0, "median_lifetime_ps": 26, "percent_of_heat_capacity_that_carries_half_the_heat": 2.5}, "heat_carriers_along_the_best_direction": {"median_speed_km_per_s": 1.7, "median_lifetime_ps": 24, "percent_of_heat_capacity_that_carries_half_the_heat": 1.7}, "heat_carriers_along_the_worst_direction": {"median_speed_km_per_s": 1.2, "median_lifetime_ps": 92, "percent_of_heat_capacity_that_carries_half_the_heat": 0.16}, "frequency_below_which_heat_is_carried_cm-1": {"50%": 38, "90%": 84}, "percent_of_heat_by_frequency_cm-1": {"0 to 10": 3, "10 to 20": 22, "20 to 30": 14, "30 to 40": 12, "40 to 50": 14, "50 to 60": 10, "60 to 70": 5, "70 to 80": 7, "80 to 90": 5, "90 to 100": 3, "over 100": 5}, "percent_of_heat_by_branch": {"1": 21, "2": 31, "3": 40, "4": 2, "5": 2, "6": 1, "7 to 12": 4}, "modes_that_carry_the_most_heat": [{"branch": 3, "at": "q = (1/21, 0, 0)", "equivalent_wavevectors": 6, "frequency_cm-1": 16, "speed_km_per_s": 3.7, "lifetime_ps": 290, "percent_of_heat": 5.4}, {"branch": 3, "at": "q = (0, 1/21, 1/3)", "equivalent_wavevectors": 6, "frequency_cm-1": 17, "speed_km_per_s": 3.3, "lifetime_ps": 220, "percent_of_heat": 3.1}, {"branch": 3, "at": "q = (1/21, 0, 1/3)", "equivalent_wavevectors": 6, "frequency_cm-1": 18, "speed_km_per_s": 3.4, "lifetime_ps": 140, "percent_of_heat": 2.1}, {"branch": 2, "at": "q = (1/21, 0, 0)", "equivalent_wavevectors": 6, "frequency_cm-1": 10, "speed_km_per_s": 2.2, "lifetime_ps": 310, "percent_of_heat": 2.0}, {"branch": 3, "at": "q = (1/21, 1/21, 1/3)", "equivalent_wavevectors": 12, "frequency_cm-1": 28, "speed_km_per_s": 3.4, "lifetime_ps": 70, "percent_of_heat": 1.7}, {"branch": 2, "at": "q = (1/21, 1/21, 1/3)", "equivalent_wavevectors": 12, "frequency_cm-1": 18, "speed_km_per_s": 2.2, "lifetime_ps": 110, "percent_of_heat": 1.1}, {"branch": 3, "at": "q = (1/21, 1/21, 0)", "equivalent_wavevectors": 6, "frequency_cm-1": 28, "speed_km_per_s": 3.5, "lifetime_ps": 76, "percent_of_heat": 1.0}, {"branch": 3, "at": "q = (1/21, 1/21, 2/3)", "equivalent_wavevectors": 12, "frequency_cm-1": 30, "speed_km_per_s": 3.1, "lifetime_ps": 53, "percent_of_heat": 1.0}], "heat_capacity_weighted_anharmonic_linewidth_percent_of_frequency": 1.3, "cubic_forces_at_classical_thermal_displacements_percent_of_harmonic": 17, "four_phonon_percent_of_heat_carrying_phonons_scattering": 6, "tunnelling_percent_of_conductivity": 0}, "structure": {"cell": {"a": 4.163, "c": 22.671}, "sites": [["Th", "3a", 0, 0, 0], ["H", "3a", 0, 0, 0.3278], ["Te", "3a", 0, 0, 0.754], ["I", "3a", 0, 0, 0.5684]], "relaxed_in": "r²SCAN+rVV10", "starting_structure": "a calculated one from the Alexandria database"}, "ground_state": {"method": "r²SCAN+rVV10", "program": "dft", "energy_above_hull_meV_per_atom": 0, "magnetic_order": "none"}, "notes_on_the_results": {"notes": ["The conductivity would be 6% lower in the relaxation-time approximation.", "Our own correction for the longest sound waves, which phono3py's mesh samples poorly, gives 7% of the conductivity.", "No value is given without four-phonon scattering, since it came out over three times as high or unphysical, as can happen where a mode has almost no three-phonon decay on the mesh.", "By the fitted force constants, the lowest optical mode at Γ is 81 cm⁻¹, moving the atoms mostly perpendicular to c, with 68% of its kinetic energy on I and 26% on Te; and the lowest mode of the waves that double the cell, at q = (0, 0, 3/2), is 17 cm⁻¹, moving the atoms mostly perpendicular to c, with 49% of its kinetic energy on Th, 26% on Te and 25% on I. Under 40 cm⁻¹ the fit can be off by tens of cm⁻¹, and can hide a weak instability. A mode can be low because its atoms are heavy, so these shares needn't show which atom is held most loosely.", "A separate calculation of its harmonic spectrum, by frozen waves, found no imaginary mode at its own wavevectors."]}, "run_times": {"this_property": ["Drawing of randomly displaced supercells: 1 s on 4 vCPUs (Intel Xeon).", "r²SCAN+rVV10 single point, 138 runs: from 11 s (16 atoms, 2×2×2 k-mesh) to 53 s (28 atoms, 2×2×2 k-mesh) on 4 vCPUs, summing to 70 min.", "r²SCAN+rVV10 single point, 16 runs (32 atoms): from 7 s (2×2×2 k-mesh) to 26 s (12 k-points) on 16 vCPUs, summing to 3.0 min.", "r²SCAN DFPT permittivity and Born charges with their ground state (4 atoms, 196 k-points, further k-points of its own for the field's response): 44 s on 4 vCPUs (Intel Xeon).", "phono3py and FourPhonon, phonon Boltzmann transport with three-phonon scattering and randomly sampled four-phonon processes, after a fit of force constants to given forces (4 atoms, 3,969 three-phonon q-points): 5.5 min on 16 vCPUs (AMD EPYC).", "Together these used 7.0 vCPU-hours."]}}